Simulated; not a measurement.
{"formula": "La2FeSi", "space_group": "R3m", "property": "Bader charges", "method": {"name": "r²SCAN+rVV10, with Bader's analysis of the density", "program": "our DFT code", "known_error": "In our tests on over 100 crystals, our DFT code's and VASP's mean charges of an element differed by 0.01 e in the median, and by about 0.3 e at most, in perchlorates, where our DFT code's match a calculation with all the electrons."}, "notes": ["A Bader charge is not an oxidation state: in a salt it's usually smaller, and in an alloy it also counts how the atoms share the space.", "Our own script averages the atoms' charges, and gives any maximum of the density on a bond between two like atoms of a non-metal or metalloid to those atoms.", "Electrons between the atoms, as in an electride, count as an atom's unless the density has a maximum there.", "The remaining notes are on the crystal's structure and ground state.", "r²SCAN puts the magnetic metals Cr, Fe and Co too low in energy beside many of their compounds, so one that has been made can seem unstable, most of all where that element is among its competing phases.", "r²SCAN+rVV10 can give a metal moments that are too large, or that the real one lacks, and can choose the wrong order."], "structure": {"cell": {"a": 4.127, "c": 22.972}, "sites": [["La", "3a", 0, 0, 0], ["La", "3a", 0, 0, 0.1748], ["Fe", "3a", 0, 0, 0.4195], ["Si", "3a", 0, 0, 0.7553]], "relaxed_in": "r²SCAN+rVV10", "starting_structure": "a calculated one from the Alexandria database"}, "values": {"mean_charges_e": {"La": 0.9, "Fe": -0.63, "Si": -1.17}, "mean_basin_volumes_Å3": {"La": 35.1, "Fe": 19.9, "Si": 22.8}}, "ground_state": {"method": "r²SCAN+rVV10", "program": "our DFT code", "energy_above_hull_meV_per_atom": 169, "magnetic_order": "antiferromagnetic"}, "run_times": {"this_property": ["Our DFT code, r²SCAN+rVV10 single point with Bader charges (8 atoms, 432 k-points, spin-polarised): 68 s on 16 vCPUs (AMD EPYC)."]}}